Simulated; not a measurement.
{"formula": "Ga2O3", "crystal": "β-Ga2O3", "space_group": "C2/m", "property": "how much a point defect lowers the lattice thermal conductivity", "of": {"defect": "Cl on O's site", "site": "4i (0.1647, 0, 0.6094)", "charge": 1, "unpaired_electrons": 0, "guest's_distance_from_that_site_in_r²SCAN_Å": 0.36, "masses_amu": {"Cl": 35.4, "O": 16.0}, "1e20_per_cm3_as_percent_of_the_atoms": 0.11}, "series": ["Defects on O's site in β-Ga2O3, at a charge of +1, as scatterers of heat", "Cl on O's site in β-Ga2O3, at each charge, as a scatterer of heat", "Cl on O's site in different crystals, at a charge of +1, as a scatterer of heat"], "method": {"programs": "VASP 6.6.1 for the forces, phono3py 4.13 for three-phonon scattering and the Boltzmann equation, FourPhonon 1.3 for four-phonon scattering, and our own scripts for the sum over the three lowest branches, isotope scattering (by Tamura's formula), relaxations, force constants and T-matrix", "steps": ["The defect's spin and starting structure were taken from a separate search of ours in VASP, among several structures. By that search's energies in r²SCAN, set against HSE06's band edges, this is its stable charge for Fermi levels from 0 to 4.17 eV above the valence-band top, in a gap of 4.2 eV.", "It was relaxed in r²SCAN in supercells of 90 and 160 sites, and from r²SCAN's structure in HSE06 and in PBEsol in 90, each at that method's own lattice constants, in a uniform background charge. Its distances and stretching constants are given for the large supercell in r²SCAN, and for the small one in the other two.", "In each of those, force constants were calculated for the guest and its first neighbours, and for any far-moved or spin-bearing atoms and their neighbours, by moves of ±0.02 Å, with symmetry used for equivalent atoms. In r²SCAN's small supercell that was done for the nearest 19 atoms, out to about the second neighbours, and every method takes the outer ones' part from there. HSE06 and PBEsol take the change from the small supercell to the large one from r²SCAN. Further out, to about 9 Å, the change in the force constants comes from the defect's strain and the pure crystal's third-order constants.", "Each phonon's rate of scattering is the T-matrix's, which holds to all orders for one defect in an endless crystal (after Mingo and others, 2010). It's averaged over the defect's orientations, multiplied by the concentration, and added to the phonon's other rates. A rate that is given for a frequency is a weighted mean over the phonons within about 12% of it, each scaled to it as the fourth power (or within about 20% and as the square, for the pure crystal's). So near a sharp resonance it can be far from the rate at that very frequency. Mass and bonds interfere, so their separate parts don't add up to the whole. A resonance here is a frequency at which one scattering channel's phase shift rises through an odd multiple of π/2, where that channel scatters as strongly as it can. It may be sharp or very broad, and is counted only if the shift goes on by at least 0.1π before it falls back. The shifts are found with the crystal's spectrum smoothed over about 0.2% of its highest frequency, so a resonance that needs a sharper feature of that spectrum, such as a flat band's edge, isn't counted. In 200 tests on coarser grids of frequencies and wavevectors, 96% gave the same result within 3%. In the others the lowest resonance moved by up to 60%, or was found on only one grid.", "The pure crystal was relaxed in each method, at 0 K and with no thermal expansion. HSE06's was relaxed in r²SCAN with the hybrid's change in the forces and stress added, as found in a supercell of 90 atoms.", "Its harmonic force constants come from moving each atom by ±0.02 Å, in r²SCAN in a supercell of 160 atoms. HSE06's and PBEsol's are those, plus the method's own difference from r²SCAN in 90 atoms. Each supercell has one k-point, away from Γ, and a cutoff of 420 eV. The dipoles' long-range part has VASP's Born charges in PBEsol, and the electronic permittivity in r²SCAN from our DFT code. It's multiplied by 1.05 in HSE06 and 0.91 in PBEsol, as fitted to their distant force constants.", "Its third- and fourth-order constants were fitted to the forces in small, randomly shaken supercells, in r²SCAN and in PBEsol. HSE06 has no fit of its own. It takes r²SCAN's, with the third order multiplied by 0.99, the ratio of the two methods' cubic forces in one shaken supercell.", "The conductivity is the lattice's alone, with three-phonon, four-phonon and natural isotope scattering, and is a mean over directions unless one is named. Relaxation times were summed over a mesh of 2,990 wavevectors, except in the three lowest branches, which our own script summed over 6,000 distinct ones that crowd towards Γ. There the three- and four-phonon rates are interpolated, with the three-phonon ones near Γ calculated on meshes two and four times as fine. For longer waves than were calculated, both are taken to fall as the square of the frequency. What the full solution of the Boltzmann equation adds to the relaxation times' result was taken from a mesh of 126 wavevectors, and the tunnelling between branches was added."], "known_error": "This method missed our pass mark against measurements at 300 K. For 11 impurities that give few free carriers, r²SCAN's added thermal resistivity is typically off by a factor of 1.6, either way, where the mark was 1.5. The worst three are off by 2.5 to 3, and the conductivity itself typically by 22%. Of 21 pairs of their samples that differ clearly, 15 are in the right order. A twelfth impurity gave no result. No oxide is in that check. It's much worse for dopants that give free carriers. For five in Si, 3C-SiC and GaN, the measured added resistivity is typically four times r²SCAN's, and can be far more, probably because the carriers' own scattering is left out. So these values aren't those of a crystal with that many free carriers. The change in the force constants is cut off beyond the nearest atoms, in every method alike. Against r²SCAN's own forces for a frozen sound wave, on ten dopants, that put the bonds' part of the scattering off by about 10% in the middle of the acoustic band, and by a typical factor of 1.5 (2.7 at worst) at the lowest frequencies tested, either way. Against published calculations of 12 defects, r²SCAN's added resistivity is within 40% for nine. For three shallow dopants it's about two to four times smaller than theirs, which we haven't explained."}, "results": {"r²SCAN": {"mean_conductivity_at_300_K_without_free_carriers_W_per_m_K": {"pure": 19.0, "1e17 per cm³": 19.0, "1e18 per cm³": 19.0, "1e19 per cm³": 18.8, "1e20 per cm³": 17.0, "1e21 per cm³": 11.4}, "defects_per_cm3_that_lower_it_by": {"a tenth": 9.5e+19, "half": "over 1e21"}, "with_1e20_defects_per_cm3": {"fall_at_300_K_percent": 10, "added_thermal_resistivity_at_300_K_m_K_per_kW": 6.1, "conductivity_at_300_K_with_part_of_the_scattering_W_per_m_K": {"the change of mass alone": 18.8, "the change of the bonds alone": 17.2}, "other_conductivities_W_per_m_K": {"along a, at 300 K": {"pure": 14.1, "with_defects": 12.9}, "along b, at 300 K": {"pure": 24.5, "with_defects": 21.3}, "across a and b, at 300 K": {"pure": 18.6, "with_defects": 16.9}, "at 200 K": {"pure": 32.5, "with_defects": 27.2}, "at 400 K": {"pure": 13.6, "with_defects": 12.6}, "at 600 K": {"pure": 8.71, "with_defects": 8.3}, "with boundaries that limit free paths to 20 nm, at 300 K": {"pure": 6.17, "with_defects": 5.56}, "with boundaries that limit free paths to 100 nm, at 300 K": {"pure": 10.2, "with_defects": 8.92}, "with boundaries that limit free paths to 1000 nm, at 300 K": {"pure": 15.0, "with_defects": 13.2}}, "below_which_half_of_the_heat_is_carried_by_relaxation_times_at_300_K": {"frequency_THz": {"pure": 2.3}, "free_path_nm": {"pure": 79}}, "mean_scattering_rates_of_phonons_at_300_K_per_ns": {"1 THz": {"by_the_defects": 0.15, "by_their_mass_alone": 0.006, "by_their_bonds_alone": 0.14, "in_the_pure_crystal": 16}, "1.5 THz": {"by_the_defects": 0.92, "by_their_mass_alone": 0.031, "by_their_bonds_alone": 0.85, "in_the_pure_crystal": 36}, "2 THz": {"by_the_defects": 4.4, "by_their_mass_alone": 0.11, "by_their_bonds_alone": 4.1, "in_the_pure_crystal": 63}, "3 THz": {"by_the_defects": 43, "by_their_mass_alone": 0.49, "by_their_bonds_alone": 34, "in_the_pure_crystal": 130}, "4 THz": {"by_the_defects": 55, "by_their_mass_alone": 5.1, "by_their_bonds_alone": 55, "in_the_pure_crystal": 210}, "6 THz": {"by_the_defects": 66, "by_their_mass_alone": 16, "by_their_bonds_alone": 65, "in_the_pure_crystal": 320}}}, "lowest_resonance": {"frequency_THz": 3.1}, "the_guest's_neighbours": [{"to": "1 Ga", "distance_Å": 2.28, "stretching_constant_eV_per_Å2": 5.3}, {"to": "2 Ga", "distance_Å": 2.39, "stretching_constant_eV_per_Å2": 3.0}], "O's_neighbours_in_the_pure_crystal": [{"to": "1 Ga", "distance_Å": 1.84, "stretching_constant_eV_per_Å2": 13.4}, {"to": "2 Ga", "distance_Å": 1.95, "stretching_constant_eV_per_Å2": 6.1}], "principal_stiffnesses_against_moving_that_atom_alone_eV_per_Å2": {"Cl": [7.1, 8.6, 15.0], "O in the pure crystal": [6.2, 15.0, 27.0]}}, "HSE06": {"mean_conductivity_at_300_K_without_free_carriers_W_per_m_K": {"pure": 16.4, "1e17 per cm³": 16.4, "1e18 per cm³": 16.4, "1e19 per cm³": 16.2, "1e20 per cm³": 14.9, "1e21 per cm³": 10.3}, "defects_per_cm3_that_lower_it_by": {"a tenth": 1.1e+20, "half": "over 1e21"}, "with_1e20_defects_per_cm3": {"fall_at_300_K_percent": 9.2, "added_thermal_resistivity_at_300_K_m_K_per_kW": 6.1, "conductivity_at_300_K_with_part_of_the_scattering_W_per_m_K": {"the change of mass alone": 16.2, "the change of the bonds alone": 15.0}, "other_conductivities_W_per_m_K": {"along a, at 300 K": {"pure": 12.1, "with_defects": 11.3}, "along b, at 300 K": {"pure": 20.9, "with_defects": 18.5}, "across a and b, at 300 K": {"pure": 16.3, "with_defects": 15.1}, "at 200 K": {"pure": 27.7, "with_defects": 23.7}, "at 400 K": {"pure": 11.8, "with_defects": 11.0}, "at 600 K": {"pure": 7.61, "with_defects": 7.31}, "with boundaries that limit free paths to 20 nm, at 300 K": {"pure": 5.65, "with_defects": 5.14}, "with boundaries that limit free paths to 100 nm, at 300 K": {"pure": 9.04, "with_defects": 8.04}, "with boundaries that limit free paths to 1000 nm, at 300 K": {"pure": 13.1, "with_defects": 11.6}}, "below_which_half_of_the_heat_is_carried_by_relaxation_times_at_300_K": {"frequency_THz": {"pure": 2.2}, "free_path_nm": {"pure": 74}}, "mean_scattering_rates_of_phonons_at_300_K_per_ns": {"1 THz": {"by_the_defects": 0.17, "by_their_mass_alone": 0.0059, "by_their_bonds_alone": 0.16, "in_the_pure_crystal": 21}, "1.5 THz": {"by_the_defects": 1.1, "by_their_mass_alone": 0.031, "by_their_bonds_alone": 1.1, "in_the_pure_crystal": 47}, "2 THz": {"by_the_defects": 5.8, "by_their_mass_alone": 0.11, "by_their_bonds_alone": 5.5, "in_the_pure_crystal": 82}, "3 THz": {"by_the_defects": 41, "by_their_mass_alone": 0.49, "by_their_bonds_alone": 32, "in_the_pure_crystal": 160}, "4 THz": {"by_the_defects": 62, "by_their_mass_alone": 3.9, "by_their_bonds_alone": 62, "in_the_pure_crystal": 280}, "6 THz": {"by_the_defects": 68, "by_their_mass_alone": 17, "by_their_bonds_alone": 66, "in_the_pure_crystal": 380}}}, "lowest_resonance": {"frequency_THz": 3.1}, "the_guest's_neighbours": [{"to": "1 Ga", "distance_Å": 2.27, "stretching_constant_eV_per_Å2": 5.4}, {"to": "2 Ga", "distance_Å": 2.38, "stretching_constant_eV_per_Å2": 3.1}], "O's_neighbours_in_the_pure_crystal": [{"to": "1 Ga", "distance_Å": 1.83, "stretching_constant_eV_per_Å2": 12.9}, {"to": "2 Ga", "distance_Å": 1.94, "stretching_constant_eV_per_Å2": 5.8}], "principal_stiffnesses_against_moving_that_atom_alone_eV_per_Å2": {"Cl": [7.0, 8.4, 14.9], "O in the pure crystal": [6.4, 15.1, 26.9]}}, "PBEsol": {"mean_conductivity_at_300_K_without_free_carriers_W_per_m_K": {"pure": 17.2, "1e17 per cm³": 17.2, "1e18 per cm³": 17.2, "1e19 per cm³": 17.0, "1e20 per cm³": 15.4, "1e21 per cm³": 10.3}, "defects_per_cm3_that_lower_it_by": {"a tenth": 9.6e+19, "half": "over 1e21"}, "with_1e20_defects_per_cm3": {"fall_at_300_K_percent": 10, "added_thermal_resistivity_at_300_K_m_K_per_kW": 6.7, "conductivity_at_300_K_with_part_of_the_scattering_W_per_m_K": {"the change of mass alone": 17.0, "the change of the bonds alone": 15.5}, "other_conductivities_W_per_m_K": {"along a, at 300 K": {"pure": 12.5, "with_defects": 11.5}, "along b, at 300 K": {"pure": 22.4, "with_defects": 19.6}, "across a and b, at 300 K": {"pure": 16.8, "with_defects": 15.3}, "at 200 K": {"pure": 29.1, "with_defects": 24.4}, "at 400 K": {"pure": 12.3, "with_defects": 11.4}, "at 600 K": {"pure": 7.93, "with_defects": 7.56}, "with boundaries that limit free paths to 20 nm, at 300 K": {"pure": 5.83, "with_defects": 5.27}, "with boundaries that limit free paths to 100 nm, at 300 K": {"pure": 9.48, "with_defects": 8.34}, "with boundaries that limit free paths to 1000 nm, at 300 K": {"pure": 13.8, "with_defects": 12.1}}, "below_which_half_of_the_heat_is_carried_by_relaxation_times_at_300_K": {"frequency_THz": {"pure": 2.2}, "free_path_nm": {"pure": 72}}, "mean_scattering_rates_of_phonons_at_300_K_per_ns": {"1 THz": {"by_the_defects": 0.18, "by_their_mass_alone": 0.0069, "by_their_bonds_alone": 0.17, "in_the_pure_crystal": 18}, "1.5 THz": {"by_the_defects": 1.2, "by_their_mass_alone": 0.035, "by_their_bonds_alone": 1.1, "in_the_pure_crystal": 40}, "2 THz": {"by_the_defects": 6.1, "by_their_mass_alone": 0.14, "by_their_bonds_alone": 5.6, "in_the_pure_crystal": 70}, "3 THz": {"by_the_defects": 52, "by_their_mass_alone": 0.59, "by_their_bonds_alone": 49, "in_the_pure_crystal": 140}, "4 THz": {"by_the_defects": 56, "by_their_mass_alone": 6.8, "by_their_bonds_alone": 55, "in_the_pure_crystal": 230}, "6 THz": {"by_the_defects": 66, "by_their_mass_alone": 17, "by_their_bonds_alone": 65, "in_the_pure_crystal": 350}}}, "lowest_resonance": {"frequency_THz": 2.9}, "the_guest's_neighbours": [{"to": "1 Ga", "distance_Å": 2.28, "stretching_constant_eV_per_Å2": 5.0}, {"to": "2 Ga", "distance_Å": 2.38, "stretching_constant_eV_per_Å2": 3.1}], "O's_neighbours_in_the_pure_crystal": [{"to": "1 Ga", "distance_Å": 1.84, "stretching_constant_eV_per_Å2": 12.4}, {"to": "2 Ga", "distance_Å": 1.95, "stretching_constant_eV_per_Å2": 5.7}], "principal_stiffnesses_against_moving_that_atom_alone_eV_per_Å2": {"Cl": [6.7, 7.9, 13.8], "O in the pure crystal": [5.6, 13.9, 25.0]}}}, "agreement": "At 300 K, 1e20 of these defects per cm³ lower the mean conductivity by 10% in r²SCAN, 9.2% in HSE06 and 10% in PBEsol. So the methods agree closely on the added resistivity, whose largest value is 1.09 times the smallest. Beside that of the O that it replaces, the guest's mean stiffness is 36% lower in r²SCAN, 37% lower in HSE06 and 36% lower in PBEsol. In every method the change of the bonds alone scatters more than that of mass. The lowest resonance is at 3.1 THz in r²SCAN, 3.1 THz in HSE06 and 2.9 THz in PBEsol.", "structure": {"host": {"cell_in_Å": {"r²SCAN": {"a": 12.276, "b": 3.047, "c": 5.822, "β": 103.8}, "HSE06": {"a": 12.285, "b": 3.042, "c": 5.807, "β": 103.736}, "PBEsol": {"a": 12.273, "b": 3.049, "c": 5.811, "β": 103.733}}, "sites_in_r²SCAN": [["Ga", "4i", 0.0907, 0.0, 0.295], ["Ga", "4i", 0.3412, 0.0, 0.1853], ["O", "4i", 0.1647, 0.0, 0.6094], ["O", "4i", 0.1733, 0.0, 0.0629], ["O", "4i", 0.4963, 0.0, 0.7561]], "starting_structure": "a measured one from the Crystallography Open Database"}, "the_guest's_place_in_r²SCAN_as_fractions_of_the_cell": [0.183, 0.0, 0.569], "nearby_atoms_in_r²SCAN_in_Å_from_the_guest_with_x_along_a_and_y_in_the_plane_of_a_and_b": [["Cl", 0.0, 0.0, 0.0], ["Ga", -0.97, 0.0, -2.06], ["Ga", -0.71, -1.67, 1.56], ["Ga", -0.71, 1.67, 1.56], ["O", 2.18, -1.53, -1.02], ["O", 2.18, 1.53, -1.02], ["O", 1.23, -1.55, 2.1], ["O", 1.24, 1.55, 2.1], ["O", -0.83, 0.0, 2.76], ["O", 0.61, 0.0, -2.97], ["O", -1.81, -1.57, -1.88], ["O", -1.81, 1.58, -1.88], ["O", -0.3, -3.06, 0.26], ["O", -0.3, 3.06, 0.26], ["Ga", 2.59, -1.54, 0.77], ["Ga", 2.59, 1.54, 0.77], ["O", -2.54, -1.52, 1.03], ["O", -2.54, 1.52, 1.03], ["Ga", 2.52, 0.0, -2.18]]}, "notes": {"on all the methods": ["These values are for this defect alone, spread at random, with no clusters or precipitates. The higher concentrations may be far more than the crystal can dissolve.", "A charged defect comes with free carriers or with other defects that balance its charge, and their own scattering is left out, as is any heat that carriers conduct. For a shallow dopant, the free carriers can scatter more than the dopant does.", "The charge's pull on the ions is included only within the supercell. In 16 tests in r²SCAN, carrying it on to 11 Å by Coulomb's law typically raised the added resistivity by about 10% (from −4 to +21%), so it's probably a little low here, unless other charges screen that pull. The rates at the lowest frequencies typically rose by half, and at most nearly threefold, while some others fell. In 56 more tests it moved the lowest resonance by over 10% in about a tenth, and at most by a factor of two.", "Spin–orbit coupling is left out.", "In r²SCAN, the added resistivity at 1e20 per cm³ changes by 3.2% without the finest mesh of wavevectors, by relaxation times, and by under 0.1% if the second neighbours' own force constants come from the strain alone.", "One of the pure crystal's shear moduli can be found from its long waves in two ways, which elasticity requires to agree. As speeds of sound, they differ by 8% in r²SCAN, probably from errors in the supercell's most distant force constants. ", "The pure crystal's own force constants and scattering rates were calculated once beforehand, in 1,291 core-hours, which the runs below leave out.", "VASP prints its BRMIX warning once in a charged cell's first, rough run, since that starts from neutral atoms' density. That one is harmless."]}, "run_times": ["r²SCAN relaxation in VASP, 2 runs (90 atoms): 340 to 1,533 s each on 16 vCPUs (AMD EPYC, Intel Xeon).", "r²SCAN force constants in VASP, 6 runs (90 atoms): 1,391 to 2,523 s each on 16 vCPUs (AMD EPYC, Intel Xeon).", "the change in the force constants, and the supercell's stability, 4 runs: 1 to 2 s each on 4 vCPUs (AMD EPYC).", "r²SCAN relaxation in VASP (160 atoms): 2,020 s on 32 vCPUs (AMD EPYC).", "r²SCAN force constants in VASP, 5 runs (160 atoms): 1,792 to 2,468 s each on 32 vCPUs (AMD EPYC, Intel Xeon).", "the T-matrix, and the Boltzmann equation in phono3py, 3 runs: 219 to 246 s each on 16 vCPUs (AMD EPYC).", "the scattering's phase shifts, for any resonances, 3 runs: 71 s each on 16 vCPUs (AMD EPYC).", "HSE06 relaxation in VASP (90 atoms): 2,180 s on 32 vCPUs (AMD EPYC).", "HSE06 force constants in VASP, 5 runs (90 atoms): 2,656 to 4,563 s each on 32 vCPUs (AMD EPYC, Intel Xeon).", "PBEsol relaxation in VASP (90 atoms): 249 s on 16 vCPUs (Intel Xeon).", "PBEsol force constants in VASP (90 atoms): 2,676 s on 16 vCPUs (AMD EPYC)."]}